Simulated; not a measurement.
{"formula": "Ca2(Se2O5)(SeO3)", "space_group": "P-1", "property": "point defect", "of": {"defect": "La on Ca's site", "site": ["Ca", "2i", 0.258, 0.5442, 0.6525]}, "method": {"name": "r²SCAN supercell at one k-point, searched from several starting structures in PBEsol, corrected for its size, and set against HSE06's band edges", "program": "VASP 6.6.1, with our DFT code for the band edges and the permittivity, and pydefect 0.10.1 for the correction"}, "notes": ["Charges from +1 to −1 were calculated, in a supercell of 78 atoms whose images lie 10.5 Å apart. There, at one mean-value k-point, away from Γ, VASP relaxed twelve defect structures with PBEsol, and then, with r²SCAN, the best at each charge that the defect held. A relaxation stops, often at its first step in the second functional, once it is predicted to gain under 4 meV more in the first or 8 meV in the second, and that gain is counted. One that runs out of steps may have up to 50 meV left. The size correction (after Kumagai and Oba) uses a static permittivity of 6.0 to 11.7 by axis. Of two sites it is on the one that is lowest at a charge of +1, by 0.15 eV in PBEsol. Its other charges were started only there, and on another site its levels may differ.", "Where La has a partly filled d or f shell, its levels are less sure, since r²SCAN misplaces such a shell.", "This La has its usual valence at a charge of +1, so at −1 the last electrons may be trapped on the host's atoms beside it. Only the nearest neighbours are listed, so longer bonds may be left out. HSE06 often makes so wide a gap too narrow, by a few tenths of an eV or, in the widest, by over 2 eV, so levels may lie further from one edge or both than is given, and one just inside the true gap may be missed. The edges' error also passes into the formation energies of charged states, and of those with a shallow or localised carrier.", "The remaining notes are on the crystal's structure and ground state.", "The gap in r²SCAN is typically 20 to 30% too narrow, by our tests."], "structure": {"cell": {"a": 5.521, "b": 8.255, "c": 8.725, "alpha": 92.8, "beta": 95.91, "gamma": 97.33}, "sites": [["Ca", "2i", 0.2079, 0.3392, 0.0381], ["Ca", "2i", 0.258, 0.5442, 0.6525], ["Se", "2i", 0.225, 0.1774, 0.4207], ["Se", "2i", 0.2734, 0.9435, 0.8177], ["Se", "2i", 0.3242, 0.6899, 0.2396], ["O", "2i", 0.0054, 0.0222, 0.3112], ["O", "2i", 0.0484, 0.3147, 0.4782], ["O", "2i", 0.0484, 0.5733, 0.1788], ["O", "2i", 0.1819, 0.7547, 0.8702], ["O", "2i", 0.2486, 0.0731, 0.9628], ["O", "2i", 0.3674, 0.2668, 0.2798], ["O", "2i", 0.4114, 0.6267, 0.4159], ["O", "2i", 0.4903, 0.4178, 0.86]], "relaxed_in": "r²SCAN", "starting_structure": "a calculated one from the Materials Project"}, "values": {"host_band_gap_eV": 4.92, "stable_charges": [1, -1], "transition_levels": [{"charges": "+1/-1", "above_valence_band_eV": 3.13, "below_conduction_band_eV": 1.79}], "formation_energy_with_fermi_level_at_valence_band_top_eV": {"+1": -1.77, "0": 1.53, "-1": 4.5}, "formation_energy_with_fermi_level_in_mid_gap_eV": 0.69, "growth_for_these_energies": {"favours_the_defect": "most", "chemical_potentials_from_elements_at_0_K_eV": {"La": -8.71, "Ca": -6.46}, "in_equilibrium_with": ["elemental Se", "solid CaSeO₃ from the Materials Project", "solid La₂(SeO₃)₃ from the Materials Project"]}, "capture_of_a_carrier": {"charge_before": -1, "captures": "hole", "zero_phonon_line_eV": 2.97, "relaxation_energy_eV": 1.03, "mean_phonon_energy_meV": 57, "huang_rhys_factor": null, "classical_barrier_to_nonradiative_capture_eV": 0.9, "emission_peak_if_radiative_eV": 1.93, "emission_width_at_300_K_eV": 0.64}}, "ground_state": {"method": "r²SCAN", "program": "our DFT code", "energy_above_hull_meV_per_atom": 0, "magnetic_order": "none"}, "notes_on_the_results": {"notes": ["Aligned by the mean electrostatic potential, HSE06's valence-band top lies 0.60 eV below r²SCAN's, and its conduction-band bottom 0.40 eV above r²SCAN's, whose gap is 3.93 eV with the supercell's settings. Unless it is said below, a deep level stays put while those edges move, so its depth changes by that edge's shift.", "The level (+1/−1) takes more than one electron at once (negative U), and there the charge 0 lies 0.17 eV higher.", "At a charge of +1, it has 8 O at 2.43 to 2.58 Å, where Ca had 8 O at 2.40 to 2.61 Å. At a charge of −1, it has 8 O at 2.40 to 2.67 Å, where Ca had 8 O at 2.40 to 2.61 Å, and lies 0.3 Å off the site, and one O atom has moved 0.9 Å off its site.", "At a charge of −1 the defect can capture a hole from the valence-band top, which frees 2.97 eV. The atoms then move, by 4.9 amu^½ Å in mass-weighted distance, and give 1.03 eV to phonons, so the emission peaks at 1.93 eV. Of that relaxation, 0.27 eV is the correction for the cell's size, mostly for the ions' polarisation beyond it. The motion and its forces are only those within the cell. By the forces that set off that motion, the phonons' mean energy is 57 meV, and so the Huang–Rhys factor is 18. That makes the band 0.57 eV wide at half its height in the cold, and 0.64 eV at 300 K. The two states' parabolas cross 0.90 eV up, which is the classical barrier to capture without light. Any error in HSE06's gap passes into these energies. This capture is at the level (0/−1), 2.97 eV above the valence-band top and 1.96 eV below the conduction-band bottom. That isn't among the levels above, since the state at a charge of 0 misses being stable by 0.17 eV where it comes nearest. In that state, with one unpaired electron and 52% of the atoms' spin on one Se, it has 8 O at 2.40 to 2.62 Å, where Ca had 8 O at 2.40 to 2.61 Å, and one O atom has moved 0.7 Å off its site. Stiff modes rule the phonons' mean energy, and far softer ones the atoms' motion, so that Huang–Rhys factor can't be trusted. The hole is taken from its band's edge, though by this method it first traps itself in this crystal, by 0.82 eV, which would lower the zero-phonon line by as much. In our tests in GaN, this method's emission peaks were 0.15 to 0.9 eV too low.", "O₂ is taken as no richer than at 1000 K and 1 bar, and all else is at 0 K. With the Fermi level less than 1.77 eV above the valence-band top, or less than 0.43 eV below the conduction-band bottom, its energy is below zero, so it would form until it had pushed the Fermi level back."], "on_the_method": {"known_error": "Twenty donors' levels were 0.15 eV from measured ones on average, but the seven deeper than 0.1 eV were 0.4 off and the worst 1.4; formation energies were 0.5 eV off for Schottky and Frenkel pairs, nearly all in halides, and a like calculation of neutral oxygen vacancies was 0.8 eV off."}}, "run_times": {"this_property": ["Our DFT code, r²SCAN single point (26 atoms, 24 k-points): 18 s on 4 vCPUs (AMD EPYC).", "Our DFT code, HSE06 single point with band energies (26 atoms, 18 k-points, bands at 2 k-points): 3.3 min on 16 vCPUs (AMD EPYC).", "Our DFT code, r²SCAN single point with band energies (26 atoms, 64 k-points, bands at 4 k-points): 13 s on 16 vCPUs (AMD EPYC).", "Our DFT code, r²SCAN DFPT Γ-point phonons, permittivity and Born charges with their ground state (26 atoms, 24 k-points, further k-points of its own for the field's response): 90 s on 16 vCPUs (AMD EPYC).", "pydefect, finite-size charge corrections, 12 runs: 2 to 4 s each on 4 vCPUs (AMD EPYC), summing to 30 s.", "Its runs, timed or not, include those on the perfect crystal, and any on an element, but not those behind its hull of competing phases."]}}